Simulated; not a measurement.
{"formula": "Ca2LaAg2Sn2", "space_group": "R-3m", "property": "orbital make-up of the electronic states", "method": {"name": "r²SCAN, with Löwdin's projections of the states", "program": "our DFT code", "known_error": "In our tests on 61 crystals, our DFT code and VASP agreed within 0.05 eV on a centre and 1 point on a share nine times in ten, but another choice of orbitals often changes a share by 10 to 60% of itself, and typically moves a centre by 0.1 eV, or by 0.3 for an early metal's d and 0.7 for a metal's p."}, "notes": ["Our DFT code projects the states on free atoms' orbitals, made orthogonal by Löwdin's method, and our own script averages over energy, so counts and shares are approximate.", "A shell's centre is the mean energy of the middle 80% of its filled states, over all its element's atoms, and its marks are the means around their 10% and 90% points. Its count includes its share of the bonds, so a formally empty shell has one too.", "Energies are from the Fermi level, and states are counted down to −12 eV, or −17 for La 5d, Sn 5s and Sn 5p. A shell may have gaps between its marks, so its centre is a mean and needn't be a level. Weight in a distant band can pull a mark far out, and the centre too.", "Densities of states are of both spins, and are converged to about 5%, except beside narrow peaks and in dips. Those at the Fermi level are averaged over about 0.1 eV, so beside a steep edge they take in its tail.", "The rest of the states lies in shells that aren't named, such as most elements' outer s, or in no orbital, as between the atoms. Most metals' empty p shells aren't projected on, so their neighbours' counts and shares take in part of that weight.", "The empty d shell of Ca is projected on for the shares, and not for the counts.", "The d shells of Ca and La are wide enough to take in part of the neighbours' states, so their weight in the filled states and at the Fermi level can be too high.", "The f shell of La is empty in the free atom, so its count is mixed in from other states, and its weight in the filled states and at the Fermi level depends much on the projection.", "These states are calculated without spin–orbit coupling, which would split Sn 5p."], "structure": {"cell": {"a": 4.842, "c": 28.39}, "sites": [["Ca", "6c", 0, 0, 0.1296], ["La", "3a", 0, 0, 0], ["Ag", "6c", 0, 0, 0.4069], ["Sn", "6c", 0, 0, 0.2579]], "relaxed_in": "r²SCAN", "starting_structure": "a calculated one from the Alexandria database"}, "values": {"filled_shells": {"La 5d": {"electrons_per_atom": 2.1, "centre_eV": -2.26, "lower_mark_eV": -6.5, "upper_mark_eV": -0.3}, "La 4f": {"electrons_per_atom": 0.1, "centre_eV": -1.69, "lower_mark_eV": -5.0, "upper_mark_eV": -0.3}, "Ag 4d": {"electrons_per_atom": 9.8, "centre_eV": -5.33, "lower_mark_eV": -5.7, "upper_mark_eV": -4.7}, "Sn 5s": {"electrons_per_atom": 1.5, "centre_eV": -7.81, "lower_mark_eV": -8.5, "upper_mark_eV": -3.9}, "Sn 5p": {"electrons_per_atom": 3.8, "centre_eV": -2.22, "lower_mark_eV": -4.9, "upper_mark_eV": -1.1}}, "states_at_the_fermi_level_per_eV_per_atom": 0.37, "mean_states_per_eV_per_atom_in_ranges_from_the_fermi_level": {"−1.5 to 0 eV": 0.46, "−0.3 to 0 eV": 0.32, "0 to 0.3 eV": 0.52, "0 to 1.5 eV": 1.23}, "shares_at_the_fermi_level_percent": {"La 5d": 36, "Ca 3d": 33, "Sn 5p": 9, "Ag 4d": 3, "La 4f": 2, "Sn 5s": 1, "the rest": 17}, "states_at_the_fermi_level_per_eV_per_atom_of_its_element": {"Ca 3d": 0.42, "La 5d": 0.93, "La 4f": 0.051, "Ag 4d": 0.036, "Sn 5s": 0.007, "Sn 5p": 0.11}}, "ground_state": {"method": "r²SCAN", "program": "our DFT code", "energy_above_hull_meV_per_atom": 82, "magnetic_order": "none"}, "notes_on_the_results": {"notes": ["Within 1.5 eV of the Fermi level the density of states, per eV and atom and averaged over about 0.1 eV, is highest (5.37) at the upper end of that range. Within 1.5 eV of the Fermi level it is lowest (0.13) at −0.70 eV."]}, "run_times": {"this_property": ["Our DFT code, r²SCAN single point with density of states, 2 runs (7 atoms, 9×9×9 k-mesh, 16×16×16 k-mesh for the density of states): 36 to 48 s each on 16 vCPUs (Intel Xeon).", "Of these, the runs added for the analysis of the shells (methods run: r²SCAN) used 13 vCPU-minutes.", "Of these, the runs added for the analysis of the Fermi level (methods run: r²SCAN) used 9.6 vCPU-minutes.", "A calculation may also rest on runs that weren't added for it."]}}